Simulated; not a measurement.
{"formula": "KCuSe", "space_group": "Cmcm", "property": "Bader charges", "method": {"name": "r²SCAN+rVV10, with Bader's analysis of the density", "program": "our DFT code", "known_error": "In our tests on over 100 crystals, our DFT code's and VASP's mean charges of an element differed by 0.01 e in the median, and by about 0.3 e at most, in perchlorates, where our DFT code's match a calculation with all the electrons."}, "notes": ["A Bader charge is not an oxidation state: in a salt it's usually smaller, and in an alloy it also counts how the atoms share the space.", "Our own script averages the atoms' charges, and gives any maximum of the density on a bond between two like atoms of a non-metal or metalloid to those atoms.", "The remaining notes are on the crystal's structure and ground state.", "r²SCAN+rVV10 puts Cu's and Ag's filled d levels too high, so such a compound's gap is typically 0.6 to 1.1 eV too narrow, and can close."], "structure": {"cell": {"a": 4.802, "b": 14.674, "c": 4.915}, "sites": [["K", "4c", 0, 0.3531, 0.25], ["Cu", "4a", 0, 0, 0], ["Se", "4c", 0, 0.1299, 0.25]], "relaxed_in": "r²SCAN+rVV10", "starting_structure": "a calculated one from the Alexandria database"}, "values": {"mean_charges_e": {"K": 0.81, "Cu": 0.15, "Se": -0.96}, "mean_basin_volumes_Å3": {"K": 22.9, "Cu": 20.5, "Se": 43.0}}, "ground_state": {"method": "r²SCAN+rVV10", "program": "our DFT code", "energy_above_hull_meV_per_atom": 29, "magnetic_order": "none"}, "notes_on_the_results": {"notes": ["The remaining notes are on the crystal's structure and ground state.", "Another structure of this formula, a measured one (COD 7221372) in space group P6_3/mmc, lies 18 meV per atom below the crystal."]}, "run_times": {"this_property": ["Our DFT code, r²SCAN+rVV10 single point with Bader charges (6 atoms, 216 k-points): 24 s on 4 vCPUs (Intel Xeon)."]}}